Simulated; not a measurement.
{"film": "amorphous In–Ga–Zn oxide (In:Ga:Zn = 1:1:4)", "defect": "one added H", "series": "Added H atoms in amorphous In–Ga–Zn oxide (In:Ga:Zn = 1:1:4), from site to site", "method": "Plane-wave PAW DFT in our DFT code, at the one k-point (¼, ¼, ¼) and at the film's own fixed lattice. r²SCAN found the structures, with the middle of a smooth cutoff at 330 eV in the searches and then at 540 eV. HSE06, DD-PBE0 and HISS are single points at those structures, at 510 eV. DD-PBE0 has 1/ε∞ = 0.272 of exact exchange, by the film's calculated ε∞, and HISS is a double range-separated hybrid. An even number of electrons was relaxed without spin, and then tested for a lower magnetic state in r²SCAN, but in the hybrids only at saddles with a narrow gap. \"HSE06, relaxed\" is no single point, but has each structure converged again in HSE06. At each charge DFT relaxed starting structures about the site, and for a full shell that stayed there a learned potential proposed more. The lowest form at the site was taken, which needn't be the lowest in the cell. Where hops were searched, it then settled, step by step, into any lower minimum that it reaches with its electrons kept, either over less than 0.2 eV or, if that minimum is no hop away, by a way no higher than its lowest hop. Values are for the settled form unless they say otherwise. H was searched throughout one sphere, of radius 3.5 Å about an O, so its forms lie at different places. At +1 it's a hydroxyl. At −1 it was searched as H⁻ on metal, and separately as a hydroxyl beside two electrons that metals trap within 4.2 Å of the H, and a level takes the lower of those in each method unless it says otherwise. That second search mostly began by drawing two metals together as the O between them made way. It had no learned potential, hops or settling, so how fast its form arises is unknown, and charge 0 wasn't started from it. A hop moves an O or H by over 1.5 Å to another site, or changes what an H is bonded to. It keeps any trapped electrons at every minimum and saddle on its way, and in r²SCAN has a barrier back of at least 0.15 eV. Its barrier is r²SCAN's highest saddle over the start, with no zero-point energy or correction for images. Where it has several, those within 0.1 eV of that one were tested too, and some lower ones, as where its prefactor is large. Its rate adds the waiting time over any of them that lengthens the wait by a quarter or more in some method. An untested one may still be the slowest. A rate is along that one way, and counts no time in any minimum but the start. A hop's end may fall further. A single hop may be undone, so these aren't the activation energies of diffusion. Climbing-image nudged elastic bands (NEBs) ran towards the likeliest neighbouring minima. A saddle was sought at each hump, and any that converged was relaxed down both sides, until saddles, or NEBs with no hump, joined the two ends, or a few rounds had run. The lowest hops found are given, with each sort of end in turn. Rates are from harmonic transition-state theory with quantum modes and no thermal expansion, times Skodje and Truhlar's tunnelling factor for a parabolic barrier. A prefactor is one saddle's rate divided by exp(−barrier/kT), so it includes the zero-point energy, which the barrier leaves out. Every method's rate has r²SCAN's prefactor, in which any other mode within 15 cm⁻¹ of zero counts as 15. The modes are the whole cell's, at the lower cutoff. Structures and charges are r²SCAN's. In, Ga and Zn count as bonded to O within 2.65, 2.35 and 2.5 Å, and to H within 2.45, 2.2 and 2.25. A bond to O is broken or made if it passes that by 0.15 Å on both sides. Coordinates are in Å from the O, the vacant site, the H or the middle of two H.", "film's_making": "The film is modelled by 6 cubic, periodic and stoichiometric cells of 156 atoms, with no surface and no hydrogen of their own. A learned potential cooled each from a melt, at 10 K/ps from 1,900 to 700 K, at no pressure. 2 more of this film's cells were dropped for beginning to crystallise. r²SCAN relaxed the cells to zero pressure, though a cube keeps a shear stress of about 1 GPa, and aged them: it put a vacancy (neutral, and +2) or a proton at each O, or a hydride beside each metal atom, relaxed, undid that and relaxed again, and kept any form that was over 0.04 eV lower with no O–O or metal–metal bond. A wider search can still find lower ones. A sputtered or ALD film isn't made so, and its structure may differ.", "known_errors": "At 34 sites r²SCAN's search was repeated with twice the effort and another seed. Of their 50 lowest barriers, 37 stayed within 0.05 eV. The rest moved by a median of 24%, and three several-fold, mostly as the defect began in another form. At the full cutoff and with opposite finite differences, 12 hops' r²SCAN prefactors moved by 0.08 of a decade (root mean square; 20%), but the harmonic approximation itself wasn't tested. Converged again in cells eight times as large, in r²SCAN at the lower cutoff, 61 barriers moved by 0.10 eV (root mean square; 12% of their mean), and most where the defect rearranges the film widely. Nine more had saddles whose filled level lay over r²SCAN's conduction edge or within 0.3 eV of it, and at least four of those ionised. Even with their electrons kept at the defect, the nine fell by 25% on average (17% in HSE06 at those structures), and two by over 75%. At the same structures, 31 r²SCAN barriers differed in VASP by 0.05 eV (root mean square; 6%). Against the RPA at the same structures, 36 barriers of defects with H were on average 12% lower in r²SCAN, and 7 to 8% in HSE06 and DD-PBE0, while HISS's scattered by 12%. For 24 of bare vacancies, the root mean square difference was 5% in HSE06 and DD-PBE0, 10% in r²SCAN and 14% in HISS. ", "lab_check": "We found no measurement of single hops in a film, or of H⁻'s, so only H⁺'s long-range diffusion was tested. For H⁺ in crystalline In₂O₃, HSE06's diffusivity at 450 °C was 6 times the measured one, within our bar of 30 times, but its activation energy was 44% (0.21 eV) too high, which misses our bar of 25%. In amorphous InGaZnO₄, HSE06's diffusivity (a geometric mean of eight cells) was off from four measured ones by a factor of 12 (from the logarithms' root mean square), within the bar of 30, being about 12 times too low at 100 °C and 19 times too high at 400. Its activation energy was 54% (0.44 eV) over the slope through those four, which misses the bar of 25%, and the other methods' were 46 to 68% over. The search was widened after the first comparison, in which HSE06 had a factor of 14 and 61%. The four are from one study, by way of a later paper's figure, of films rich in H whose ratio we took to be 1:1:1, and don't lie on one line: deuterium's slope up to 200 °C is 0.89 eV, and H's from 300 °C is 1.29. In crystalline ZnO, where we set no bar as measured slopes disagree, HSE06's diffusivity at 300 °C was about 85 times two measured ones, which traps may lower. Models of films' anneals and transistors' drift that were built on like calculations have missed their tests against measurements.", "cell": {"atoms": "In12 Ga12 Zn48 O84", "side_Å": 12.55, "film's_density_g/cm³": 5.7}, "site": "cell 5, site 79, an O that was chosen at random, apart from its cell's others", "charges": [{"charge": "+1", "start": {"hydrogen_is": "a hydroxyl", "hydrogen": [{"nearest_O_Å": 0.982, "next_O_Å": 1.81, "between_those_O_Å": 2.74, "nearest_O's_metals": "Zn at 1.99 Å (4 O), In at 2.17 Å (6 O), Ga at 2.27 Å (5 O)", "Bader_charge_e": 0.61}]}, "search": "17 relaxations at neighbouring places, 42 NEBs and 54 saddles, after pooling with another search in this cell", "hops": [{"hop": "the proton moves to another O", "saddles_on_the_way": 2, "at_the_highest": "a rearrangement on the way", "H_moves_Å": [1.33], "film's_change": {"furthest_move": "Zn by 1.63 Å", "move_over_0.5_Å": "2 Zn and 2 O", "bonds_broken": "1 Ga–O and 1 Zn–O", "bonds_made": "3 Zn–O"}, "saddle": {"its_unstable_mode_moves_most": "Zn", "hydrogen": [{"nearest_O_Å": 1.006, "next_O_Å": 1.69, "between_those_O_Å": 2.68, "nearest_O's_metals": "Ga at 1.92 Å (4 O), Zn at 2.07 Å (4 O), In at 2.29 Å (5 O)", "Bader_charge_e": 0.62}], "moving_O's_metals": "Ga at 1.84 Å (4 O), Zn at 1.96 Å (4 O), Zn at 2.04 Å (5 O)", "atoms_within_3.5_Å_of_the_moving_O_xyz": "O 0.00 0.00 0.00; Ga 1.68 0.36 -0.65; Zn -1.12 -1.37 -0.85; Zn -1.47 1.19 0.75; O -2.79 -0.63 -0.15; O 1.76 -0.52 -2.36; O 1.88 2.08 -1.28; H 1.87 -1.45 -1.99; Zn 0.19 -2.81 1.34; Zn 0.70 3.09 -0.27; O -1.11 2.98 0.06; O 3.19 -0.29 0.15; O -1.59 0.91 2.71; O -0.56 -2.04 -2.54; O -0.73 -3.37 -0.20", "imaginary_wavenumber_cm⁻¹": 58}, "end": {"hydrogen_is": "a hydroxyl", "hydrogen": [{"nearest_O_Å": 1.013, "next_O_Å": 1.64, "between_those_O_Å": 2.65, "nearest_O's_metals": "Ga at 1.92 Å (4 O), Zn at 2.06 Å (4 O), In at 2.28 Å (5 O)", "Bader_charge_e": 0.62}]}, "end_over_the_start_eV": {"r²SCAN": 0.46, "HSE06": 0.42, "DD-PBE0": 0.41, "HISS": 0.4, "HSE06, relaxed": 0.42}, "barrier_eV": {"r²SCAN": 0.64, "HSE06": 0.6, "DD-PBE0": 0.59, "HISS": 0.53, "HSE06, relaxed": 0.6}, "barrier's_range_across_methods": {"eV": 0.12, "percent_of_their_mean": 20}, "zero-point_change_eV": 0.01, "rates": {"100 °C": {"prefactor_THz": 3.1, "log10_of_the_rate_per_second": {"r²SCAN": 3.8, "HSE06": 4.4, "DD-PBE0": 4.5, "HISS": 5.4, "HSE06, relaxed": 4.4}, "range_in_decades": 1.6, "H's_rate_over_D's": 1.0}, "250 °C": {"prefactor_THz": 3.4, "log10_of_the_rate_per_second": {"r²SCAN": 6.3, "HSE06": 6.7, "DD-PBE0": 6.8, "HISS": 7.4, "HSE06, relaxed": 6.8}, "range_in_decades": 1.1, "H's_rate_over_D's": 1.1}, "400 °C": {"prefactor_THz": 3.4, "log10_of_the_rate_per_second": {"r²SCAN": 7.7, "HSE06": 8.0, "DD-PBE0": 8.1, "HISS": 8.6, "HSE06, relaxed": 8.0}, "range_in_decades": 0.9, "H's_rate_over_D's": 1.1}}}, {"hop": "the proton moves to another O", "saddles_on_the_way": 1, "H_moves_Å": [2.97], "film's_change": {"furthest_move": "O by 0.53 Å", "move_over_0.5_Å": "1 O and 1 Ga", "bonds_broken": "1 Ga–O", "bonds_made": "1 Zn–O"}, "saddle": {"its_unstable_mode_moves_most": "H", "hydrogen": [{"nearest_O_Å": 1.218, "next_O_Å": 1.22, "between_those_O_Å": 2.4, "nearest_O's_metals": "Ga at 1.92 Å (4 O), Zn at 1.98 Å (4 O), In at 2.15 Å (6 O)", "Bader_charge_e": 0.59}], "atoms_within_3.5_Å_of_the_moving_H_xyz": "H 0.00 0.00 0.00; O 0.21 1.20 -0.03; O -0.60 -1.05 -0.18; In -1.67 0.89 -1.01; Zn 0.87 1.07 1.84; Ga 1.25 1.12 -1.64; Ga -0.99 -1.60 1.54; O 2.07 -0.48 -1.26; Zn 0.75 -2.01 -1.26; O -0.09 -0.47 2.62; O -0.26 0.74 -2.66; O -2.79 1.41 0.73; O 2.73 0.71 1.56; Zn 3.15 -0.90 0.64", "imaginary_wavenumber_cm⁻¹": 754}, "end": {"hydrogen_is": "a hydroxyl", "hydrogen": [{"nearest_O_Å": 0.992, "next_O_Å": 1.77, "between_those_O_Å": 2.66, "nearest_O's_metals": "Ga at 1.89 Å (4 O), Zn at 2.02 Å (4 O), In at 2.49 Å (6 O)", "Bader_charge_e": 0.59}]}, "end_over_the_start_eV": {"r²SCAN": 0.9, "HSE06": 0.87, "DD-PBE0": 0.86, "HISS": 0.82, "HSE06, relaxed": 0.86}, "barrier_eV": {"r²SCAN": 1.06, "HSE06": 1.05, "DD-PBE0": 1.05, "HISS": 1.05, "HSE06, relaxed": 1.05}, "barrier's_range_across_methods": {"eV": 0.01, "percent_of_their_mean": 1}, "zero-point_change_eV": -0.08, "rates": {"100 °C": {"prefactor_THz": 160.0, "log10_of_the_rate_per_second": {"r²SCAN": -0.1, "HSE06": 0.0, "DD-PBE0": 0.0, "HISS": 0.0, "HSE06, relaxed": 0.1}, "range_in_decades": 0.1, "H's_rate_over_D's": 3.5}, "250 °C": {"prefactor_THz": 69.0, "log10_of_the_rate_per_second": {"r²SCAN": 3.7, "HSE06": 3.7, "DD-PBE0": 3.7, "HISS": 3.7, "HSE06, relaxed": 3.8}, "range_in_decades": 0.1, "H's_rate_over_D's": 2.5}, "400 °C": {"prefactor_THz": 44.0, "log10_of_the_rate_per_second": {"r²SCAN": 5.7, "HSE06": 5.8, "DD-PBE0": 5.8, "HISS": 5.8, "HSE06, relaxed": 5.8}, "range_in_decades": 0.1, "H's_rate_over_D's": 2.1}}}, {"hop": "the proton moves to another O", "saddles_on_the_way": 1, "H_moves_Å": [2.73], "film's_change": {"furthest_move": "O by 0.63 Å", "move_over_0.5_Å": "2 O", "bonds_broken": "1 Ga–O and 1 Zn–O", "bonds_made": "1 Zn–O"}, "saddle": {"its_unstable_mode_moves_most": "H", "hydrogen": [{"nearest_O_Å": 1.197, "next_O_Å": 1.27, "between_those_O_Å": 2.42, "nearest_O's_metals": "Zn at 2.01 Å (4 O), Ga at 2.12 Å (5 O), In at 2.17 Å (6 O)", "Bader_charge_e": 0.6}], "atoms_within_3.5_Å_of_the_moving_H_xyz": "H 0.00 0.00 0.00; O -1.10 0.21 -0.43; O 0.87 -0.35 0.87; Zn -1.10 -0.26 1.52; Ga -0.22 -0.34 -2.28; O 0.43 -1.88 -1.47; Zn 1.41 -2.17 0.38; Zn 2.39 0.80 1.16; O 0.65 1.26 -2.43; O -0.49 2.87 0.84; In -3.03 -0.53 -1.09; Zn 1.09 3.17 -0.17; O -1.76 -1.81 2.38", "imaginary_wavenumber_cm⁻¹": 1038}, "end": {"hydrogen_is": "a hydroxyl", "hydrogen": [{"nearest_O_Å": 0.995, "next_O_Å": 1.7, "between_those_O_Å": 2.64, "nearest_O's_metals": "Zn at 1.99 Å (4 O), Zn at 2.00 Å (4 O), Zn at 2.15 Å (4 O)", "Bader_charge_e": 0.6}]}, "end_over_the_start_eV": {"r²SCAN": 0.4, "HSE06": 0.33, "DD-PBE0": 0.32, "HISS": 0.23, "HSE06, relaxed": 0.33}, "barrier_eV": {"r²SCAN": 1.07, "HSE06": 1.09, "DD-PBE0": 1.1, "HISS": 1.17, "HSE06, relaxed": 1.09}, "barrier's_range_across_methods": {"eV": 0.1, "percent_of_their_mean": 9}, "zero-point_change_eV": -0.13, "rates": {"100 °C": {"prefactor_THz": 490.0, "log10_of_the_rate_per_second": {"r²SCAN": 0.2, "HSE06": 0.0, "DD-PBE0": -0.2, "HISS": -1.1, "HSE06, relaxed": 0.0}, "range_in_decades": 1.4, "H's_rate_over_D's": 5.3}, "250 °C": {"prefactor_THz": 120.0, "log10_of_the_rate_per_second": {"r²SCAN": 3.8, "HSE06": 3.6, "DD-PBE0": 3.5, "HISS": 2.8, "HSE06, relaxed": 3.6}, "range_in_decades": 1.0, "H's_rate_over_D's": 3.1}, "400 °C": {"prefactor_THz": 61.0, "log10_of_the_rate_per_second": {"r²SCAN": 5.8, "HSE06": 5.6, "DD-PBE0": 5.5, "HISS": 5.0, "HSE06, relaxed": 5.6}, "range_in_decades": 0.8, "H's_rate_over_D's": 2.4}}}, {"hop": "the proton moves to another O", "saddles_on_the_way": 1, "H_moves_Å": [3.07], "film's_change": {"furthest_move": "O by 0.67 Å", "move_over_0.5_Å": "2 O, 1 Ga and 1 Zn", "bonds_broken": "1 Ga–O and 1 Zn–O", "bonds_made": "1 Zn–O"}, "saddle": {"its_unstable_mode_moves_most": "H", "hydrogen": [{"nearest_O_Å": 1.131, "next_O_Å": 1.34, "between_those_O_Å": 2.4, "nearest_O's_metals": "Ga at 1.98 Å (5 O), Zn at 2.06 Å (4 O), Zn at 2.21 Å (5 O), Zn at 2.42 Å (5 O)", "Bader_charge_e": 0.6}], "atoms_within_3.5_Å_of_the_moving_H_xyz": "H 0.00 0.00 0.00; O 0.65 -0.68 -0.63; O -0.79 1.07 0.18; Ga 0.11 0.83 -1.78; Zn -0.45 0.86 2.08; Zn -0.62 -2.31 -0.70; O 1.47 0.47 2.11; O -2.16 -1.53 0.14; Zn 2.01 -1.16 1.31; In -2.70 0.51 -0.46; O -1.57 0.36 -2.37; O 1.00 2.40 -1.81; Zn 2.45 -0.85 -1.89; O -1.32 -0.69 2.93; O 1.03 0.01 -3.34; Ga -2.27 -1.84 1.92", "imaginary_wavenumber_cm⁻¹": 580}, "end": {"hydrogen_is": "a hydroxyl", "hydrogen": [{"nearest_O_Å": 1.021, "next_O_Å": 1.58, "between_those_O_Å": 2.59, "nearest_O's_metals": "Ga at 1.90 Å (4 O), Zn at 2.06 Å (4 O), Zn at 2.17 Å (4 O)", "Bader_charge_e": 0.61}]}, "end_over_the_start_eV": {"r²SCAN": 0.48, "HSE06": 0.43, "DD-PBE0": 0.42, "HISS": 0.34, "HSE06, relaxed": 0.43}, "barrier_eV": {"r²SCAN": 1.08, "HSE06": 1.09, "DD-PBE0": 1.11, "HISS": 1.18, "HSE06, relaxed": 1.09}, "barrier's_range_across_methods": {"eV": 0.1, "percent_of_their_mean": 9}, "zero-point_change_eV": -0.11, "rates": {"100 °C": {"prefactor_THz": 170.0, "log10_of_the_rate_per_second": {"r²SCAN": -0.3, "HSE06": -0.5, "DD-PBE0": -0.7, "HISS": -1.7, "HSE06, relaxed": -0.5}, "range_in_decades": 1.4, "H's_rate_over_D's": 3.1}, "250 °C": {"prefactor_THz": 65.0, "log10_of_the_rate_per_second": {"r²SCAN": 3.4, "HSE06": 3.3, "DD-PBE0": 3.1, "HISS": 2.4, "HSE06, relaxed": 3.3}, "range_in_decades": 1.0, "H's_rate_over_D's": 2.3}, "400 °C": {"prefactor_THz": 39.0, "log10_of_the_rate_per_second": {"r²SCAN": 5.5, "HSE06": 5.4, "DD-PBE0": 5.3, "HISS": 4.8, "HSE06, relaxed": 5.4}, "range_in_decades": 0.8, "H's_rate_over_D's": 1.9}}}]}, {"charge": "−1", "start": {"hydrogen_is": "H on metal", "hydrogen": [{"nearest_O_Å": 2.542, "its_metals": "Zn at 1.64 Å (3 O), Zn at 1.78 Å (5 O)", "Bader_charge_e": -0.44}]}, "search": "22 relaxations at neighbouring places, 17 NEBs and 20 saddles", "ionising": "It can give electrons to the conduction band, as it becomes a hydroxyl. In r²SCAN the lowest such way found has its top 1.29 eV over the start. That is only an upper bound, and has no rate, since the band lies well over its true edge at this k-point.", "hops": [{"hop": "H moves among the metals", "saddles_on_the_way": 2, "H_moves_Å": [3.06], "film's_change": {"furthest_move": "O by 0.84 Å", "move_over_0.5_Å": "1 O and 1 Zn", "bonds_broken": "2 Zn–O"}, "saddle": {"its_unstable_mode_moves_most": "H", "hydrogen": [{"nearest_O_Å": 2.564, "its_metals": "Zn at 1.63 Å (3 O)", "Bader_charge_e": -0.42}], "atoms_within_3.5_Å_of_the_moving_H_xyz": "H 0.00 0.00 0.00; Zn -1.44 -0.37 -0.67; Zn 0.40 -2.17 1.26; O -1.11 1.06 -2.05; O -1.33 -2.17 0.47; O 2.15 -1.44 0.96; Zn 2.26 -1.42 -1.02; Zn 0.70 1.12 -2.64; O 0.38 1.26 2.78; Zn -1.35 2.69 -1.03; Zn -2.34 -1.19 1.86; Zn -1.48 1.85 2.32; O 1.83 -0.47 -2.82; O -0.40 -1.57 2.99; O -3.37 -0.56 -0.23; O -1.07 3.13 0.89", "imaginary_wavenumber_cm⁻¹": 135}, "end": {"hydrogen_is": "H on metal", "hydrogen": [{"nearest_O_Å": 2.451, "its_metals": "Zn at 1.75 Å (4 O), Zn at 1.86 Å (4 O)", "Bader_charge_e": -0.46}]}, "end_over_the_start_eV": {"r²SCAN": 0.04, "HSE06": 0.02, "DD-PBE0": 0.03, "HISS": 0.01, "HSE06, relaxed": 0.02}, "barrier_eV": {"r²SCAN": 0.35, "HSE06": 0.33, "DD-PBE0": 0.32, "HISS": 0.21, "HSE06, relaxed": 0.33}, "barrier's_range_across_methods": {"eV": 0.14, "percent_of_their_mean": 45}, "zero-point_change_eV": 0.01, "rates": {"100 °C": {"prefactor_THz": 6.2, "log10_of_the_rate_per_second": {"r²SCAN": 8.0, "HSE06": 8.3, "DD-PBE0": 8.5, "HISS": 9.9, "HSE06, relaxed": 8.3}, "range_in_decades": 1.9, "H's_rate_over_D's": 1.4}, "250 °C": {"prefactor_THz": 6.6, "log10_of_the_rate_per_second": {"r²SCAN": 9.4, "HSE06": 9.6, "DD-PBE0": 9.7, "HISS": 10.8, "HSE06, relaxed": 9.6}, "range_in_decades": 1.3, "H's_rate_over_D's": 1.3}, "400 °C": {"prefactor_THz": 6.8, "log10_of_the_rate_per_second": {"r²SCAN": 10.2, "HSE06": 10.4, "DD-PBE0": 10.4, "HISS": 11.2, "HSE06, relaxed": 10.4}, "range_in_decades": 1.0, "H's_rate_over_D's": 1.2}}}, {"hop": "from H on metal to a hydroxyl", "saddles_on_the_way": 1, "H_moves_Å": [2.37], "film's_change": {"furthest_move": "O by 0.80 Å", "move_over_0.5_Å": "1 O", "bonds_broken": "1 Zn–O", "bonds_made": "1 Zn–O"}, "saddle": {"its_unstable_mode_moves_most": "H", "hydrogen": [{"nearest_O_Å": 1.492, "its_metals": "Zn at 1.75 Å (3 O), Zn at 1.76 Å (4 O)", "Bader_charge_e": -0.11}], "atoms_within_3.5_Å_of_the_moving_H_xyz": "H 0.00 0.00 0.00; O -0.93 0.03 1.16; Zn 1.25 1.13 -0.45; Zn 0.33 -1.43 -0.97; O 0.57 2.13 1.25; Zn 0.48 0.44 2.54; Zn -2.60 0.22 0.24; O -0.50 -2.81 0.31; Zn -1.40 -1.85 1.79; O -0.88 -1.15 -2.71; O 2.26 -2.13 0.38; Zn -1.41 2.61 1.17; O 3.14 0.64 0.05; O -2.82 0.83 -1.55; Ga 3.17 -0.82 1.20", "imaginary_wavenumber_cm⁻¹": 1031}, "end": {"hydrogen_is": "a hydroxyl", "hydrogen": [{"nearest_O_Å": 0.989, "next_O_Å": 2.36, "between_those_O_Å": 2.56, "nearest_O's_metals": "Zn at 1.97 Å (4 O), Zn at 2.11 Å (5 O), Zn at 2.19 Å (5 O)", "Bader_charge_e": 0.48}], "trapped_electrons": {"of_the_highest_filled_level": "Zn with 3 O has 21% (and gains 0.55 e), Zn with 3 O has 17% (and gains 0.45 e)", "closest_of_those_metals": "Zn–Zn at 2.57 Å, against 3.18 in the perfect film"}}, "end_over_the_start_eV": {"r²SCAN": 0.36, "HSE06": 0.32, "DD-PBE0": 0.35, "HISS": 0.47, "HSE06, relaxed": 0.32}, "barrier_eV": {"r²SCAN": 1.04, "HSE06": 1.11, "DD-PBE0": 1.14, "HISS": 1.27, "HSE06, relaxed": 1.11}, "barrier's_range_across_methods": {"eV": 0.23, "percent_of_their_mean": 20}, "zero-point_change_eV": -0.06, "rates": {"100 °C": {"prefactor_THz": 170.0, "log10_of_the_rate_per_second": {"HSE06": -0.8, "DD-PBE0": -1.2, "HISS": -2.9, "HSE06, relaxed": -0.8}, "range_in_decades": 2.0, "H's_rate_over_D's": 2.7}, "250 °C": {"prefactor_THz": 85.0, "log10_of_the_rate_per_second": {"HSE06": 3.2, "DD-PBE0": 2.9, "HISS": 1.7, "HSE06, relaxed": 3.2}, "range_in_decades": 1.5, "H's_rate_over_D's": 1.9}, "400 °C": {"prefactor_THz": 64.0, "log10_of_the_rate_per_second": {"HSE06": 5.5, "DD-PBE0": 5.2, "HISS": 4.3, "HSE06, relaxed": 5.5}, "range_in_decades": 1.1, "H's_rate_over_D's": 1.7}}, "notes": ["At the saddle, in r²SCAN, the highest filled level lies over the conduction edge or within 0.3 eV of it, so in a larger cell the band may take its electrons.", "At the end, in r²SCAN, the highest filled level lies over the conduction edge or within 0.3 eV of it, so in a larger cell the band may take its electrons."]}]}], "note_on_the_runs": "A run of rough relaxations has up to four, with the time of all and the steps of the longest.", "run_times": ["rough r²SCAN relaxations of a search, in our DFT code, 11 runs (157 atoms): 79 to 419 s each on 8 vCPUs (AMD EPYC, Intel Xeon).", "rough r²SCAN bands, with their saddles and descents, in our DFT code, 59 runs (157 atoms): 131 to 2,049 s each on 8 vCPUs (AMD EPYC, Intel Xeon).", "a rough r²SCAN saddle and its descents, in our DFT code (157 atoms): 251 s on 4 vCPUs (AMD EPYC).", "r²SCAN saddle search and single point, in our DFT code, 7 runs (157 atoms): 261 to 753 s each on 8 vCPUs (AMD EPYC, AMD EPYC 9755, Intel Xeon).", "single points in HSE06, DD-PBE0, HISS, with the search for lower states, in our DFT code, 2 runs (157 atoms): 37 to 38 s each on one H100.", "HSE06 saddle search and single point, in our DFT code (157 atoms): 26 s on one H100.", "r²SCAN relaxation and single point, in our DFT code, 6 runs (157 atoms): 212 to 269 s each on 8 vCPUs (AMD EPYC, AMD EPYC 9755, Intel Xeon).", "HSE06 relaxation and single point, in our DFT code (157 atoms): 22 s on one H100.", "the whole cell's rough r²SCAN force constants, by finite differences, in our DFT code, 7 runs (157 atoms): 146 to 184 s each on one H200.", "the whole cell's rough r²SCAN force constants, by finite differences, in our DFT code, 2 runs (157 atoms): 153 to 155 s each on one H100.", "single points in HSE06, DD-PBE0, HISS, with the search for lower states, in our DFT code, 10 runs (157 atoms): 35 to 118 s each on one H200.", "HSE06 saddle search and single point, in our DFT code, 5 runs (157 atoms): 27 to 32 s each on one H200.", "HSE06 relaxation and single point, in our DFT code, 5 runs (157 atoms): 20 to 26 s each on one H200.", "single points in r²SCAN, HSE06, DD-PBE0, HISS, with the search for lower states, in our DFT code, 2 runs (157 atoms): 39 to 46 s each on one H100."]}